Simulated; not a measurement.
{"formula": "Tl8NpS6", "space_group": "R-3", "property": "magnetic ground state among collinear orders", "method": {"name": "r²SCAN+rVV10", "program": "dft", "known_error": "On compounds of Ce, Yb and the actinides in our tests, it told rightly whether a magnet has a net moment or is an antiferromagnet in 29 of 41, and gave moments to 30 of 43 that have no magnetic order."}, "notes": ["The moments are spins alone, and a site's is that within a sphere whose radius is about 0.4 of its atom's shortest bond.", "The values with spin–orbit coupling rest on a further run, with no atom moved and the spins started along c. All the others leave it out. A small change in an actinide's spin doesn't show that the coupling matters little.", "A partly filled 5f shell has several states in r²SCAN, and a calculation can end in one that is up to 0.1 eV per atom above the lowest, with another gap and another ranking of the magnetic orders.", "The moments on neptunium are the spins alone, without the orbital moment, which opposes the spin and is usually as large or larger. The real moments on neptunium, and their order, may be quite different, or they may vanish.", "r²SCAN puts the filled 5f levels of neptunium too high and the empty ones too low, so the real gap may be much wider than r²SCAN's.", "The nearest spins form triangles, whose three spins can't all be opposed. So a non-collinear order, which this search leaves out, may be lower."], "caution": "Some of these results are doubtful; see the notes after them.", "values": {"magnetic_order": "antiferromagnetic", "kind_of_order_is_decided_in_this_method": true, "net_moment_μB_per_formula_unit": 0.0, "site_moments_μB": {"Np": [2.98, -2.98], "S": [0.03, -0.03]}, "with_spin_orbit": {"sizes_of_spin_moments_μB": {"Np": 2.82}}, "without_it_on_the_same_k_points": {"sizes_of_spin_moments_μB": {"Np": 2.98}}, "list_of_orders": [{"order": "the ground state's order (spins opposed in 2/3 of the Np–Np pairs at 7.42 Å and 2/3 at 10.07 Å)", "energy_meV_per_magnetic_atom": -524}, {"order": "spins opposed in 2/3 of the Np–Np pairs at 7.42 Å and 1/3 at 10.07 Å", "energy_meV_per_magnetic_atom": -519}, {"order": "parallel spins", "energy_meV_per_magnetic_atom": 0}, {"order": "spins opposed in none of the Np–Np pairs at 7.42 Å and all at 10.07 Å", "energy_meV_per_magnetic_atom": 48}]}, "structure": {"cell": {"a": 7.421, "c": 27.351}, "sites": [["Tl", "6c", 0, 0, 0.3307], ["Tl", "18f", 0.004, 0.3196, 0.2154], ["Np", "3a", 0, 0, 0], ["S", "18f", 0.0184, 0.3001, 0.0603]], "relaxed_in": "r²SCAN+rVV10", "starting_structure": "a calculated one from the Alexandria database"}, "ground_state": {"method": "r²SCAN+rVV10", "program": "dft", "energy_above_hull_meV_per_atom": 31}, "notes_on_the_results": {"notes": ["By their coarse meshes of k-points, the list's energies can be several meV off.", "Spins are opposed in 2/3 of the Np–Np pairs at 7.42 Å and in 2/3 at 10.07 Å. The spins form alternating (012) layers, 5.8 Å apart. With its spins parallel, the net moment is 3.00 μB per formula unit, which counts the spin outside the spheres too.", "This is the lowest state found from five collinear starts. The list's distances and energies, per Np, are from rougher runs with fewer k-points, on the structure relaxed from parallel spins. With the two compared states relaxed and with the full k-points, this state lies 0.9 meV per Np below parallel spins. The list leaves out the state without moments, which lies at +1824. In the list, the state at +48 is a metal.", "The list's differences are far larger than the final runs', so its states probably have other fillings of the orbitals, and those differences aren't couplings of the spins."]}}